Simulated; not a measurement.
{"formula": "RbPbPrBr6", "space_group": "P-31c", "property": "band gap", "method": {"name": "HSE06, without phonons or spin–orbit coupling, but for the values that name the coupling", "program": "Our DFT code (and our DFT code for the ground state's spin–orbit coupling)", "known_error": "In our tests on ten halides of Tl or Pb, HSE06 without spin–orbit coupling missed the measured gap by 0.3 eV on average, either way."}, "notes": ["HSE06's band edges were sought on its k-mesh, at points where the ground state's bands lie at or near their edges, and where its own levels pointed to a narrower gap. So a place that symmetry doesn't fix is usually taken from those bands, and is only rough.", "Real 4f levels can lie within the gap, and absorb light below it.", "In our tests on five halides of Tl or Pb, HSE06's gap with the coupling was 0.4 to 1.0 eV narrower than the measured one.", "Coordinates of k are in the reciprocal axes of the conventional cell.", "The remaining notes are on the crystal's structure and ground state.", "Pr is calculated as trivalent, with its 4f electrons held in the core, so their moment and levels are left out. Its PAW file is pslibrary's, regenerated with an added f projector that was set by agreement with VASP."], "values": {"band_gap_eV": 4.93, "gap_type": "indirect, but nearly direct", "valence_top_at": "near k = (0.27, 0.2, 0)", "conduction_bottom_at": "near k = (0.37, 0.27, 0.33)", "least_direct_gap_eV": 4.94, "least_direct_gap_at": "near k = (0.31, 0.24, 0.22)", "band_gap_with_spin_orbit_eV": 4.21, "least_direct_gap_with_spin_orbit_eV": 4.21}, "structure": {"cell": {"a": 7.73, "c": 13.893}, "sites": [["Rb", "2b", 0, 0, 0], ["Pb", "2c", "1/3", "2/3", 0.25], ["Pr", "2d", "2/3", "1/3", 0.25], ["Br", "12i", 0.0098, 0.3771, 0.6282]], "relaxed_in": "r²SCAN+rVV10", "starting_structure": "a calculated one from the Alexandria database"}, "ground_state": {"method": "r²SCAN+rVV10", "program": "Our DFT code, and our DFT code for spin–orbit coupling", "energy_above_hull_meV_per_atom": 69, "band_gap_eV": 4.35, "band_gap_with_spin_orbit_eV": 3.63, "magnetic_order_without_4f_moments": "none"}, "notes_on_the_results": {"notes": ["At their nearest, the two edges' k-points lie 0.20 Å⁻¹ apart.", "The gap with spin–orbit coupling is HSE06's, less the 0.72 eV that the coupling takes from the gap in r²SCAN+rVV10 on this structure. That is only an estimate. The least direct gap with it is estimated in the same way. HSE06 itself wasn't run with the coupling, which the build that ran it can't add with 4f electrons in the core.", "The remaining notes are on the crystal's structure and ground state.", "The earlier builds can't add it with PAW files that hold 4f electrons in the core. The two runs' gaps are 3.65 eV with the coupling and 4.38 eV without it, and the gap that is given adds that change to the ground state's own."]}, "run_times": {"this_property": ["Our DFT code, HSE06 single point with band energies (18 atoms, 12 k-points, bands at 5 k-points): 2.0 min on 16 vCPUs (AMD EPYC)."]}}